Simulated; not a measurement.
{"formula": "Rb5NbS4F2", "space_group": "Amm2", "property": "effective masses", "method": {"name": "r²SCAN+rVV10 without spin–orbit coupling or phonons, as the bare bands' conductivity masses, averaged over each edge's carriers at 300 K", "program": "The DFT code and BoltzTraP2 26.3.1", "known_error": "We have no test on bands as narrow as its holes', whose masses depend strongly on the functional, and whose real carriers often hop as small polarons, while in our tests the electrons' masses of 12 semiconductors were 8% off HSE06's."}, "notes": ["A carrier's mass is the harmonic mean over directions.", "The distance to the next band is the least at one k-point, among the states within 0.1 eV of the edge.", "Values are capped at 50 mₑ. A heavier mass is only rough, and the interpolation's noise can make it far too light.", "Coordinates of k are in the reciprocal axes of the conventional cell.", "The remaining notes are on the crystal's structure and ground state.", "The gap in r²SCAN+rVV10 is typically 20 to 30% too narrow, by our tests."], "structure": {"cell": {"a": 8.477, "b": 12.15, "c": 7.317}, "sites": [["Rb", "2a", 0, 0, 0], ["Rb", "8f", 0.225, 0.2041, 0.393], ["Nb", "2b", 0.5, 0, 0.883], ["S", "4c", 0.2788, 0, 0.7035], ["S", "4e", 0.5, 0.1482, 0.0732], ["F", "4d", 0, 0.2053, 0.1265]], "relaxed_in": "r²SCAN+rVV10", "starting_structure": "a calculated one from the Alexandria database"}, "values": {"electron_mass_mₑ": 2.6, "electron_masses_by_direction_mₑ": {"along c": 1.7, "along b": 3.0, "along a": 4.3}, "electron_density_of_states_mass_mₑ": 2.8, "effective_density_of_conduction_states_at_300_K_per_cm3": 1.2e+20, "conduction_bottom_at": "zone-boundary point k = (0.5, 1, 0)", "distance_to_the_next_conduction_band_eV": 0.0, "hole_mass_mₑ": 6.8, "hole_masses_by_direction_mₑ": {"along b": 2.8, "along c": 12, "along a": "over 50"}, "hole_density_of_states_mass_mₑ": 8.4, "effective_density_of_valence_states_at_300_K_per_cm3": 6.1e+20, "valence_top_at": "zone-boundary point k = (0.5, 1, 0)", "distance_to_the_next_valence_band_eV": 0.05}, "ground_state": {"method": "r²SCAN+rVV10", "program": "dft", "energy_above_hull_meV_per_atom": 67, "magnetic_order": "none"}, "notes_on_the_results": {"notes": ["Holes, whose edge lies at the zone-boundary point k = (0.5, 1, 0): 2.84 mₑ along b, 11.5 along c and 240 along a, with a harmonic mean of 6.76. Their density-of-states mass, with all bands and valleys, is 8.37 mₑ. At the edge's own wavevector, the next band lies 0.22 eV lower. Among the states within 0.1 eV of the edge, that vertical distance falls to about 0.05 eV."]}, "run_times": {"this_property": ["r²SCAN+rVV10 single point with band energies, 4 runs (12 atoms, 36 k-points): from 15 s (bands at 138 k-points) to 40 s (bands at 320 k-points) on 16 vCPUs (Intel Xeon), summing to 1.7 min.", "r²SCAN+rVV10 single point with band energies (12 atoms, 36 k-points, bands at 7 k-points): 8 s on 4 vCPUs (AMD EPYC).", "BoltzTraP2, band interpolation and Boltzmann transport (12 atoms, 5 bands, 155 irreducible k-points): 4 s on 4 vCPUs (AMD EPYC).", "Together these used 29 vCPU-minutes."]}}